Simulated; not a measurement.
{"formula": "MgCdS2", "space_group": "Cm", "property": "effective masses", "method": {"name": "r²SCAN without spin–orbit coupling or phonons, as the bare bands' conductivity masses, averaged over each edge's carriers at 300 K", "program": "The DFT code and BoltzTraP2 26.3.1", "known_error": "In our tests against HSE06 with spin–orbit coupling, r²SCAN's mean masses were 8% off for the electrons of 12 semiconductors and 13% off for the holes of nine, which were mostly too light."}, "notes": ["A carrier's mass is the harmonic mean over directions.", "The distance to the next band is the least at one k-point, among the states within 0.1 eV of the edge.", "The remaining notes are on the crystal's structure and ground state.", "The gap in r²SCAN is typically 20 to 30% too narrow, by our tests."], "values": {"electron_mass_mₑ": 0.25, "electron_masses_by_direction_mₑ": {"along b": 0.24, "at 2° from c": 0.25, "at 2° from the normal to the bc plane": 0.26}, "electron_density_of_states_mass_mₑ": 0.24, "effective_density_of_conduction_states_at_300_K_per_cm3": 3e+18, "conduction_bottom_at": "Γ", "distance_to_the_next_conduction_band_eV": 1.55, "hole_mass_mₑ": 1.1, "hole_masses_by_direction_mₑ": {"along b": 0.49, "at 22° from the normal to the ab plane": 1.7, "at 22° from a": 4.7}, "hole_density_of_states_mass_mₑ": 1.7, "effective_density_of_valence_states_at_300_K_per_cm3": 5.6e+19, "valence_top_at": "Γ", "distance_to_the_next_valence_band_eV": 0.02}, "structure": {"cell": {"a": 13.527, "b": 4.083, "c": 7.053, "beta": 100.11}, "sites": [["Mg", "2a", 0, 0, 0], ["Mg", "2a", 0.2528, 0, 0.754], ["Cd", "2a", 0.5027, 0, 0.5044], ["Cd", "2a", 0.7496, 0, 0.2451], ["S", "2a", 0.0692, 0, 0.7013], ["S", "2a", 0.3116, 0, 0.4454], ["S", "2a", 0.5583, 0, 0.178], ["S", "2a", 0.816, 0, 0.9287]], "relaxed_in": "r²SCAN", "starting_structure": "a calculated one from the Alexandria database"}, "ground_state": {"method": "r²SCAN", "program": "dft", "energy_above_hull_meV_per_atom": 17, "magnetic_order": "none"}, "run_times": {"this_property": ["r²SCAN single point with band energies (8 atoms, 60 k-points, bands at 80 k-points): 15 s on 4 vCPUs (AMD EPYC).", "r²SCAN single point with band energies, 4 runs (8 atoms, 60 k-points): from 10 s (bands at 266 k-points) to 12 s (bands at 282 k-points) on 16 vCPUs (AMD EPYC), summing to 43 s.", "BoltzTraP2, band interpolation and Boltzmann transport (8 atoms, 5 bands, 600 irreducible k-points): 6 s on 4 vCPUs (Intel Xeon).", "Together these used 13 vCPU-minutes."]}}